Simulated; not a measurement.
{"formula": "SrAuZn2Sn", "space_group": "I4mm", "property": "optical response and colour of a metal", "method": {"name": "r²SCAN", "program": "dft", "known_error": "In our tests on 21 metals, its reflectance near 633 nm missed the measured one by 4 percentage points in the median, but by 19 to 28 in copper, TiN and AuAl₂, and in an earlier test by 38 in VN."}, "notes": ["The spectrum is that of independent particles, without local fields or spin–orbit coupling. The free electrons' damping isn't calculated, but taken as 0.1 eV. The transitions between bands are smeared by 0.1 eV, and their lifetimes, which would smooth peaks and dips, are left out.", "A reflectance is a flat surface's at normal incidence, and the colour is that of its mirror reflection in daylight. They and ε are means over polarisations. The film is free-standing and has that mean ε, and the sunlight is AM1.5G. The sphere is far smaller than the wavelength, and a value for a range is a mean over photon energy.", "r²SCAN puts the filled d bands of Au too high, so any transitions from them begin too low, in a true metal by some tenths of an eV.", "The lowest plasmon is taken as the first energy at which ε₁ rises through zero with an ε₂ under 2, or under 5 if that zero is sharp. The strongest peak of energy loss can lie far higher. Over 8 eV ε₁ often grazes zero, so the plasmon can be many eV wide, and another zero could have counted. Its energy hasn't been tested against measurement.", "The remaining notes are on the crystal's structure and ground state.", "r²SCAN puts grey tin, the reference for Sn, about 0.1 eV per atom too far below white tin, the metal (against the real difference in Mehl et al., arXiv:2010.07168). So a metal's formation energy can be about 0.1 eV too high for each Sn atom, as our fit to measured intermetallics also finds, with a wide scatter. That changes its energy above the hull only where elemental Sn is a competing phase."], "values": {"unscreened_plasma_energy_of_free_electrons_eV": 5.36, "least_unscreened_plasma_energy_over_polarisations_eV": 4.99, "polarisation_of_plasmon_and_onset": "along c", "lowest_plasmon_eV": 11.15, "interband_onset_eV": null, "reflectance_percent": {"450 nm": 57, "550 nm": 63, "633 nm": 57, "650 nm": 56}, "permittivity_at_633_nm": {"ε1": 1.3, "ε2": 23}, "interband_ε2": {"0.5 eV": 15, "0.75 eV": 15, "1 eV": 16, "1.25 eV": 15, "1.5 eV": 22, "2 eV": 23, "3 eV": 12, "5 eV": 4.9}, "colour_CIELAB": {"L*": 82, "a*": -4, "b*": 4, "C*": 6}, "sunlight_absorbed_by_an_opaque_piece_percent": 41, "daylight_through_a_10_nm_film_percent": 19, "width_of_hyperbolic_range_eV": 0.0, "absorption_of_a_small_sphere_in_water_um2_per_um3": {"400 to 700 nm": 16, "700 to 1350 nm": 6.1}, "mean_interband_ε2_from_800_to_2500_nm": 16}, "structure": {"cell": {"a": 4.497, "c": 11.21}, "sites": [["Sr", "2a", 0, 0, 0], ["Au", "2a", 0, 0, 0.3787], ["Zn", "4b", 0, 0.5, 0.2598], ["Sn", "2a", 0, 0, 0.6233]], "relaxed_in": "r²SCAN", "starting_structure": "a calculated one from the Open Quantum Materials Database"}, "ground_state": {"method": "r²SCAN", "program": "dft", "energy_above_hull_meV_per_atom": 31, "magnetic_order": "none"}, "notes_on_the_results": {"notes": ["The free electrons' plasma energy is 5.36 eV (5.0 across c and 6.0 along c). The plasmon is given for light polarised along c, where the crystal conducts best. With the transitions between bands, the lowest plasmon lies at 11.15 eV, where that polarisation's ε₁ rises through zero and ε₂, with the free electrons' part, is 0.99.", "Up to 8 eV, the mean ε₂ of the transitions between bands has a local peak of 25 at 2.1 eV. For light polarised along c, the ε₂ of the transitions between bands is already over 1 at 0.3 eV, the lowest energy that is looked at, so no onset is given. A clear window, in which it stays under 1 just above the plasmon, is looked for only where the plasmon lies under 5 eV.", "At 633 nm, by axis, ε is 6.4 + 25i across c and −8.8 + 20i along c. Depending on the polarisation, it reflects 54% across c and 63% along c, a contrast of 9 points.", "The absorption of a small sphere of it in water has no strong, clear peak between 0.5 and 5 eV, but rises to 107 μm² per μm³ by 5 eV. The sphere's plasmon needs ε₁ near −3.5 and a small ε₂.", "From 1.05 eV to 2.17 eV, ε₁ is negative for one polarisation and positive for another. But to count as hyperbolic it has to be larger in size than ε₂ in both, and no such range is 0.05 eV wide. Within that stretch it comes nearest at 1.26 eV, where ε is 9.3 + 15i across c and −13 + 20i along c."]}, "run_times": {"this_property": ["r²SCAN single point with independent-particle optics (5 atoms, 512 k-points, 73 bands, k·p interpolation between the k-points): 64 s on 4 vCPUs (AMD EPYC)."]}}